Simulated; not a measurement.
{"formula": "MgZnSe2", "space_group": "R3m", "property": "point defect", "of": {"defect": "interstitial Mg"}, "method": {"name": "r²SCAN+rVV10 supercell at one k-point, searched from several starting structures in PBEsol, corrected for its size, and set against HSE06's band edges", "program": "VASP 6.6.1, with our DFT code for the band edges and the permittivity, and pydefect 0.10.1 for the correction"}, "notes": ["Charges from +2 to 0 were calculated, in a supercell of 48 atoms whose images lie 10.8 Å apart. There, at one mean-value k-point, away from Γ, VASP relaxed six defect structures with PBEsol, and then, with r²SCAN+rVV10, the best at each charge that the defect held. A relaxation stops, often at its first step in the second functional, once it is predicted to gain under 4 meV more in the first or 8 meV in the second, and that gain is counted. One that runs out of steps may have up to 50 meV left. The size correction (after Kumagai and Oba) uses a static permittivity of 7.7 to 8.2 by axis.", "Only its likeliest places were calculated, so a lower one may have been missed. Only the nearest neighbours are listed, so longer bonds may be left out. HSE06 often makes so wide a gap too narrow, by a few tenths of an eV or, in the widest, by over 2 eV, so levels may lie further from one edge or both than is given, and one just inside the true gap may be missed. The edges' error also passes into the formation energies of charged states, and of those with a shallow or localised carrier.", "The remaining notes are on the crystal's structure and ground state.", "The gap in r²SCAN+rVV10 is typically 20 to 30% too narrow, by our tests."], "caution": "Some of these results are doubtful; see the notes after them.", "structure": {"cell": {"a": 4.084, "c": 20.106}, "sites": [["Mg", "3a", 0, 0, 0], ["Zn", "3a", 0, 0, 0.5001], ["Se", "3a", 0, 0, 0.1279], ["Se", "3a", 0, 0, 0.6216]], "relaxed_in": "r²SCAN+rVV10", "starting_structure": "a calculated one from the Alexandria database"}, "values": {"host_band_gap_eV": 2.77, "stable_charges": [2, 1], "further_charges_may_be_stable": true, "transition_levels": [{"charges": "+2/+1", "above_valence_band_eV": null, "below_conduction_band_eV": null}], "formation_energy_with_fermi_level_at_valence_band_top_eV": {"+2": -1.52, "+1": null}, "formation_energy_with_fermi_level_in_mid_gap_eV": 1.24, "growth_for_these_energies": {"favours_the_defect": "most", "chemical_potentials_from_elements_at_0_K_eV": {"Mg": -1.29}, "in_equilibrium_with": ["the phases into which the crystal would decompose, in its place", "elemental Zn", "solid MgSe from the Materials Project", "solid ZnSe from the Materials Project"]}, "opposite_growth": {"chemical_potentials_from_elements_at_0_K_eV": {"Mg": -2.88}, "in_equilibrium_with": ["the phases into which the crystal would decompose, in its place", "solid MgSe from the Materials Project", "solid MgSe₂ from the Materials Project"], "adds_to_formation_energy_eV": 1.59}, "unpaired_electrons": {"+2": 0, "+1": 1}}, "ground_state": {"method": "r²SCAN+rVV10", "program": "our DFT code", "energy_above_hull_meV_per_atom": 32, "magnetic_order": "none"}, "notes_on_the_results": {"notes": ["Aligned by the mean electrostatic potential, HSE06's valence-band top lies 0.33 eV below r²SCAN+rVV10's, and its conduction-band bottom 0.21 eV above r²SCAN+rVV10's, whose gap is 2.22 eV with the supercell's settings. Unless it is said below, a deep level stays put while those edges move, so its depth changes by that edge's shift.", "It isn't known whether the defect can turn negative.", "At a charge of +2, it has 4 Se at 2.45 to 2.48 Å. At a charge of +1 the defect has the localised electron. 34% of its orbital is on one Zn, with 47% in all on four Se nearby. The Zn's 4 bonds to Se, of 2.41 to 2.62 Å, lengthen by between 0.04 and 0.47 Å.", "These energies put the crystal 32 meV per atom above its competing phases of other formulas, so it is taken as level with them, which narrows the chemical potentials' range or fixes them. From its element at 0 K, whatever else that would form, it costs 1.29 eV less.", "The following capture's numbers are only for information, and aren't settled, since the energy of one of its two charges isn't. At a charge of +1 the defect can capture a hole from the valence-band top, which frees 2.43 eV. The atoms then move, by 7.1 amu^½ Å in mass-weighted distance, and give 1.06 eV to phonons, so the emission peaks at 1.38 eV. Of that relaxation, 0.10 eV is the correction for the cell's size, mostly for the ions' polarisation beyond it. The motion and its forces are only those within the cell. By the forces that set off that motion, the phonons' mean energy is 21 meV, and so the Huang–Rhys factor is 52. That makes the band 0.35 eV wide at half its height in the cold, and 0.56 eV at 300 K. The two states' parabolas cross 0.45 eV up, which is the classical barrier to capture without light. Any error in HSE06's gap passes into these energies.", "These further numbers aren't settled. A state at a charge of 0 isn't counted, since this method can't put a further, loosely held electron on the same footing as the trapped first one. If it is counted, then by r²SCAN+rVV10's own states, at +2, +1 and 0, without the trapped one, (+1/0) lies 0.59 eV inside the conduction band. A carrier in a wide orbital is counted from its band edge there, and moves with it from r²SCAN to HSE06. The energy of so spread an electron depends on the cell. At its one k-point, the perfect crystal's lowest empty level lies 0.95 eV above the conduction-band bottom.", "At a charge of +1 the electron is loosely trapped. In our tests such ones came out up to 1.1 eV deeper than in HSE06, so that charge's energy and levels aren't settled. Whether a charge more negative than +1 is stable isn't known, since that turns on an energy that this method can't give.", "These numbers aren't settled, and are only for information. With the Fermi level at the valence-band top, the formation energy came out at 0.91 eV at a charge of +1 and 3.64 eV or less at 0. A bound isn't a run's energy, but that of the next charge with a weakly bound carrier added. A localised carrier's energy is from an orbital of the distorted cell without it, and moves with its band edge from r²SCAN to HSE06. Counted from the valence-band top, the runs put the level (+2/+1) at 2.43 eV.", "With the Fermi level less than 0.76 eV above the valence-band top its energy is below zero, so it would form until it had pushed the Fermi level back.", "The remaining notes are on the crystal's structure and ground state.", "Another structure of this formula, one from Alexandria in space group Pna2_1, lies 8 meV per atom below the crystal."], "on_the_method": {"known_error": "This sort of defect wasn't checked systematically, but donors' levels deeper than 0.1 eV were 0.4 eV from measured ones on average, and anion vacancies' 0.6 eV; formation energies were 0.5 eV off for Schottky and Frenkel pairs, nearly all in halides, and a like calculation of neutral oxygen vacancies was 0.8 eV off."}}, "run_times": {"this_property": ["Our DFT code, r²SCAN single point, 2 runs (4 atoms): 5 s (108 k-points) and 8 s (500 k-points) on 4 vCPUs (AMD EPYC).", "Our DFT code, r²SCAN single point with band energies, 2 runs (4 atoms, 108 k-points): 4 s (bands at 3 k-points) and 6 s (bands at 68 k-points) on 4 vCPUs (AMD EPYC).", "Our DFT code, HSE06 single point (4 atoms, 108 k-points): 12 s on 16 vCPUs (AMD EPYC).", "Our DFT code, r²SCAN single point with band energies (4 atoms, 196 k-points, bands at 4 k-points): 4 s on 4 vCPUs (AMD EPYC).", "Our DFT code, r²SCAN DFPT Γ-point phonons, permittivity and Born charges with their ground state (4 atoms, 196 k-points, further k-points of its own for the field's response): 30 s on 4 vCPUs (AMD EPYC).", "pydefect, finite-size charge corrections, 9 runs: 2 to 5 s each on 4 vCPUs (AMD EPYC), summing to 24 s.", "Its runs, timed or not, include those on the perfect crystal, and any on an element, but not those behind its hull of competing phases."]}}